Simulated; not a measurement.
{"formula": "YCuAuSi2", "space_group": "I-4m2", "property": "optical response and colour of a metal", "method": {"name": "r²SCAN", "program": "dft", "known_error": "In our tests on 21 metals, its reflectance near 633 nm missed the measured one by 4 percentage points in the median, but by 19 to 28 in copper, TiN and AuAl₂, and in an earlier test by 38 in VN."}, "notes": ["The spectrum is that of independent particles, without local fields or spin–orbit coupling. The free electrons' damping isn't calculated, but taken as 0.1 eV. The transitions between bands are smeared by 0.1 eV, and their lifetimes, which would smooth peaks and dips, are left out.", "A reflectance is a flat surface's at normal incidence, and the colour is that of its mirror reflection in daylight. They and ε are means over polarisations. The film is free-standing and has that mean ε, and the sunlight is AM1.5G. The sphere is far smaller than the wavelength, and a value for a range is a mean over photon energy. The dip is the lowest clear local minimum from 390 to 750 nm, and its place is only rough.", "r²SCAN puts the filled d bands of Cu and Au too high, so any transitions from them begin too low, in a true metal by some tenths of an eV.", "The lowest plasmon is taken as the first energy at which ε₁ rises through zero with an ε₂ under 2, or under 5 if that zero is sharp. The strongest peak of energy loss can lie far higher. Over 8 eV ε₁ often grazes zero, so the plasmon can be many eV wide, and another zero could have counted. Its energy hasn't been tested against measurement."], "structure": {"cell": {"a": 4.075, "c": 10.213}, "sites": [["Y", "2a", 0, 0, 0], ["Cu", "2c", 0, 0.5, 0.25], ["Au", "2d", 0, 0.5, 0.75], ["Si", "4e", 0, 0, 0.387]], "relaxed_in": "r²SCAN", "starting_structure": "a calculated one from the Open Quantum Materials Database"}, "values": {"unscreened_plasma_energy_of_free_electrons_eV": 4.67, "least_unscreened_plasma_energy_over_polarisations_eV": 4.35, "polarisation_of_plasmon_and_onset": "none, as they are those of the mean ε", "lowest_plasmon_eV": 16.18, "interband_onset_eV": 0.49, "reflectance_percent": {"450 nm": 47, "550 nm": 45, "633 nm": 50, "650 nm": 51}, "permittivity_at_633_nm": {"ε1": 0.68, "ε2": 17}, "dip_in_reflectance": {"wavelength_nm": 530, "reflectance_percent": 44}, "interband_ε2": {"0.5 eV": 1.2, "0.75 eV": 42, "1 eV": 27, "1.25 eV": 23, "1.5 eV": 24, "2 eV": 16, "3 eV": 16, "5 eV": 9.0}, "colour_CIELAB": {"L*": 74, "a*": 5, "b*": -1, "C*": 5}, "sunlight_absorbed_by_an_opaque_piece_percent": 46, "daylight_through_a_10_nm_film_percent": 30, "width_of_hyperbolic_range_eV": 0.02, "absorption_of_a_small_sphere_in_water_um2_per_um3": {"400 to 700 nm": 14, "700 to 1350 nm": 5.7}, "mean_interband_ε2_from_800_to_2500_nm": 25}, "ground_state": {"method": "r²SCAN", "program": "dft", "energy_above_hull_meV_per_atom": 0, "magnetic_order": "none"}, "notes_on_the_results": {"notes": ["The free electrons' plasma energy is 4.67 eV (4.8 across c and 4.3 along c). The mean ε₁ first rises through zero at 0.62 eV, but with an ε₂ of 20 that is too damped to count as a plasmon. The lowest zero that is sharp, or has little loss, is the plasmon at 16.18 eV.", "Up to 8 eV, the mean ε₂ of the transitions between bands has local peaks of 43 at 0.8 eV and 17 at 2.9 eV. It first reaches 1 at 0.49 eV. A clear window, in which it stays under 1 just above the plasmon, is looked for only where the plasmon lies under 5 eV.", "At 633 nm, by axis, ε is 2.2 + 16i across c and −2.4 + 18i along c. Depending on the polarisation, it reflects 48% across c and 54% along c, a contrast of 6 points.", "The absorption of a small sphere of it in water has no strong, clear peak between 0.5 and 5 eV, but rises to 58 μm² per μm³ by 5 eV. The sphere's plasmon needs ε₁ near −3.5 and a small ε₂.", "From 3.65 eV to 4.17 eV, ε₁ is negative for one polarisation and positive for another, and that is the widest of several such stretches. But to count as hyperbolic it has to be larger in size than ε₂ in both, and no such range is 0.05 eV wide. Within that stretch it comes nearest at 4.00 eV, where ε is −1.9 + 10i across c and 1.6 + 11i along c."]}, "run_times": {"this_property": ["r²SCAN single point with independent-particle optics (5 atoms, 864 k-points, 60 bands, k·p interpolation between the k-points): 49 s on 4 vCPUs (AMD EPYC)."]}}